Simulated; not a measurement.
{"formula": "Ag2GaCrO4", "space_group": "P-3m1", "property": "relaxed structure and formation energy", "method": {"name": "r²SCAN+U (U = 1 eV on Cr)", "program": "dft", "known_error": "On oxides and halides with a U in our tests, it missed measured formation enthalpies by 0.03 eV per atom and volumes by 1% on average. Its competing phases and elements may have used any of our builds. Put on one zero, their energies agreed within 0.13 meV per atom in nine of ten, but about one magnetic run in fifty ended in another state."}, "notes": ["A learned potential took the relaxation's first steps, and DFT finished it. No distortion of lower symmetry was looked for, except any that an order of spins or orbitals brings, so the crystal may be unstable against one.", "The hull is built from a list of measured and predicted phases of these elements, in the same method. Most of those were relaxed by a learned potential and then loosely by DFT, which in a few left the potential's cell as it was.", "The energies of the metals with a U, and of O₂, F₂ and Cl₂, each have a shift that is fitted to measured formation enthalpies.", "A label such as O1 counts that element's sites, in the structure's order.", "Our list of phases has no other structure of this formula, so none was compared.", "Its gap is called direct or indirect in the zone of the magnetic cell, which is 4 times as large as the crystal's primitive cell and folds its bands.", "In our tests on oxides, the gap in r²SCAN with a U missed measured ones by 0.5 eV on average, and was about as often too wide as too narrow.", "r²SCAN+U can choose the wrong magnetic order, or give one to a crystal that really has none."], "caution": "Some of these results are doubtful; see the notes after them.", "structure": {"cell": {"a": 2.987, "c": 12.402}, "sites": [["Ag", "2d", "1/3", "2/3", 0.2504], ["Ga", "1a", 0, 0, 0], ["Cr", "1b", 0, 0, 0.5], ["O", "2d", "1/3", "2/3", 0.0808], ["O", "2d", "1/3", "2/3", 0.4194]], "relaxed_in": "r²SCAN+U (U = 1 eV on Cr)", "before_relaxation": {"source": "a calculated one from the Open Quantum Materials Database", "space_group": "P-3m1", "cell": {"a": 3.006, "c": 12.48}, "sites": [["Ag", "2d", "1/3", "2/3", 0.2502], ["Ga", "1a", 0, 0, 0], ["Cr", "1b", 0, 0, 0.5], ["O", "2d", "1/3", "2/3", 0.081], ["O", "2d", "1/3", "2/3", 0.4188]]}}, "values": {"formation_energy_eV_per_atom": -1.575, "energy_above_hull_meV_per_atom": 0, "band_gap_eV": 1.43, "gap_is_direct": false, "least_direct_gap_eV": 1.61, "density_g_per_cm3": 6.96, "volume_Å3_per_atom": 11.98, "magnetic_order": "antiferromagnetic", "kind_of_order_is_decided_in_this_method": false, "net_moment_μB_per_formula_unit": 0.0, "dimensions_of_bonding": 3, "is_polar": false, "nearest_neighbours_Å": {"Cr–O": 1.99, "Ga–O": 1.99, "Ag–O": 2.1}, "neighbours": {"Ag": "2 O at 2.10 Å (180° apart) and 6 Ag at 2.99 Å", "Ga": "6 O at 1.99 Å [GaO₆ octahedron, angles 83 to 97°]", "Cr": "6 O at 1.99 Å [CrO₆ octahedron, angles 83 to 97°]", "O1": "3 Ga at 1.99 Å and 1 Ag at 2.10 Å", "O2": "3 Cr at 1.99 Å and 1 Ag at 2.10 Å"}, "shortest_distances_of_other_pairs_Å": {"Ga–Ga": 2.99, "Cr–Cr": 2.99, "Ag–Cr": 3.54, "Ag–Ga": 3.55}, "lowest_mixture_of_other_formulas": [{"formula": "AgCrO2", "space_group": "R-3m", "share_of_atoms": 0.5, "formation_energy_eV_per_atom": -1.653, "structure_is_from": "the Materials Project"}, {"formula": "AgGaO2", "space_group": "P6_3/mmc", "share_of_atoms": 0.5, "formation_energy_eV_per_atom": -1.497, "structure_is_from": "the Materials Project"}], "energy_above_that_mixture_meV_per_atom": 0}, "notes_on_the_results": {"notes": ["The lowest orders lie so close that the rougher and the final runs rank them differently, so the kind of order isn't decided.", "Through its 6 O, Ga shares edges with 6 Ga. Through its 6 O, Cr shares edges with 6 Cr. That count leaves out Ag.", "The formation energy is relative to fcc Ag, α-Ga, Cr's fitted energy and O₂'s fitted energy.", "Occupations of the d shells' natural orbitals, out of 1 for each spin, with U = 1 eV on Cr: Cr, majority 0.98 × 3, 0.31 × 2 and minority 0.24 × 2, 0.09 × 2, 0.08."]}, "run_times": {"relaxation_and_ground_state": ["The learned potential PET-OMat, first guess at the structure, which DFT may not use (8 atoms): 12 s on 4 vCPUs (AMD EPYC).", "r²SCAN+U single point, 10 runs: from 6 s (8 atoms, 98 k-points, light settings) to 18 s (16 atoms, 48 k-points, spin-polarised, light settings) on 4 vCPUs (AMD EPYC), summing to 1.8 min.", "r²SCAN+U single point, 6 runs (spin-polarised): from 11 s (16 atoms, 384 k-points) to 65 s (32 atoms, 192 k-points) on 16 vCPUs (AMD EPYC), summing to 2.2 min.", "r²SCAN+U relaxation (8 atoms, 128 k-points, spin-polarised, 6 steps): 16 s on 4 vCPUs (AMD EPYC).", "r²SCAN+U relaxation, 2 runs (spin-polarised): 10 s (16 atoms, 48 k-points, 4 steps) and 25 s (32 atoms, 28 k-points, 5 steps) on 16 vCPUs (AMD EPYC).", "r²SCAN+U single point with band energies, 2 runs (32 atoms, 192 k-points, spin-polarised): 72 s (bands at 21 k-points) and 84 s (bands at 47 k-points) on 16 vCPUs (AMD EPYC).", "Together these used 96 vCPU-minutes."]}}